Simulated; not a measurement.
{"formula": "Cs2NiO2", "space_group": "I4/mmm", "property": "relaxed structure and formation energy", "method": {"name": "r²SCAN+U+rVV10 (U = 2.4 eV on Ni)", "program": "dft", "known_error": "On oxides and halides with a U in our tests, it missed measured formation enthalpies by 0.03 eV per atom and volumes by 2% on average. Its competing phases and elements may have used one too. Put on one zero, their energies agreed within 0.13 meV per atom in nine of ten, but about one magnetic run in fifty ended in another state."}, "notes": ["A learned potential took the relaxation's first steps, and DFT finished it. No distortion of lower symmetry was looked for, except any that an order of spins or orbitals brings, so the crystal may be unstable against one.", "The hull is built from a list of measured and predicted phases of these elements, in the same method. Most of those were relaxed by a learned potential and then loosely by DFT, which in a few left the potential's cell as it was.", "The energies of the metals with a U, and of O₂, F₂ and Cl₂, each have a shift that is fitted to measured formation enthalpies.", "The formation energy is relative to bcc Cs, Ni's fitted energy and O₂'s fitted energy.", "Its gap is called direct or indirect in the zone of the magnetic cell, which is twice as large as the crystal's primitive cell and folds its bands.", "In our tests on oxides, the gap in r²SCAN with a U missed measured ones by 0.5 eV on average, and was about as often too wide as too narrow.", "r²SCAN+U+rVV10 can choose the wrong magnetic order, or give one to a crystal that really has none."], "structure": {"cell": {"a": 4.336, "c": 13.553}, "sites": [["Cs", "4e", 0, 0, 0.3477], ["Ni", "2a", 0, 0, 0], ["O", "4e", 0, 0, 0.1248]], "relaxed_in": "r²SCAN+U+rVV10 (U = 2.4 eV on Ni)", "before_relaxation": {"source": "a calculated one from the Materials Project", "space_group": "I4/mmm", "cell": {"a": 4.404, "c": 13.583}, "sites": [["Cs", "4e", 0, 0, 0.3492], ["Ni", "2a", 0, 0, 0], ["O", "4e", 0, 0, 0.1243]]}}, "values": {"formation_energy_eV_per_atom": -1.256, "energy_above_hull_meV_per_atom": 0, "band_gap_eV": 2.76, "gap_is_direct": false, "least_direct_gap_eV": 2.8, "density_g_per_cm3": 4.65, "volume_Å3_per_atom": 25.48, "magnetic_order": "antiferromagnetic", "kind_of_order_is_decided_in_this_method": true, "net_moment_μB_per_formula_unit": 0.0, "dimensions_of_bonding": 3, "is_polar": false, "nearest_neighbours_Å": {"Ni–O": 1.69, "Cs–O": 3.02}, "neighbours": {"Cs": "5 O (1 at 3.02 and 4 at 3.09 Å) [CsO₅ square pyramid]", "Ni": "2 O at 1.69 Å (180° apart)", "O": "1 Ni at 1.69 Å and 5 Cs (1 at 3.02 and 4 at 3.09 Å)"}, "shortest_distances_of_other_pairs_Å": {"Cs–Ni": 3.7}, "lowest_mixture_of_other_formulas": [{"formula": "Cs4NiO3", "space_group": "P-1", "share_of_atoms": 0.8, "formation_energy_eV_per_atom": -1.255, "structure_is_by_analogy": true}, {"formula": "NiO", "space_group": "Fm-3m", "share_of_atoms": 0.2, "formation_energy_eV_per_atom": -1.23, "structure_is_from": "the Materials Project"}], "energy_above_that_mixture_meV_per_atom": -6}, "notes_on_the_results": {"notes": ["No other structure of this formula was found to lie lower.", "The relaxed crystal is itself among the listed phases, one from the Materials Project, and the Materials Project or the COD lists a sample in its space group.", "Occupations of the d shells' natural orbitals, out of 1 for each spin, with U = 2.4 eV on Ni: Ni, majority 1.00 × 4, 0.87 and minority 0.99 × 2, 0.84, 0.33 × 2."]}, "run_times": {"relaxation_and_ground_state": ["r²SCAN+U+rVV10 single point, 7 runs (spin-polarised): from 6 s (5 atoms, 75 k-points) to 10 s (10 atoms, 32 k-points, light settings) on 4 vCPUs (AMD EPYC), summing to 51 s.", "r²SCAN+U+rVV10 single point (10 atoms, 144 k-points, spin-polarised): 9 s on 16 vCPUs (AMD EPYC).", "r²SCAN+U+rVV10 relaxation (5 atoms, 75 k-points, spin-polarised, 5 steps): 10 s on 4 vCPUs (AMD EPYC).", "r²SCAN+U+rVV10 single point (5 atoms, 64 k-points, light settings): 5 s on 4 vCPUs (AMD EPYC).", "r²SCAN+U+rVV10 single point with band energies, 2 runs (10 atoms, 144 k-points, spin-polarised): 15 s (bands at 68 k-points) and 16 s (bands at 99 k-points) on 16 vCPUs (AMD EPYC).", "Together these used 15 vCPU-minutes."]}}